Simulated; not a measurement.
{"formula": "La3NiGa", "space_group": "C2/m", "property": "relaxed structure and formation energy", "method": {"name": "r²SCAN", "program": "dft", "known_error": "On alloys and other crystals with few anions or none in our tests, it missed measured formation enthalpies by 0.05 eV per atom and volumes by 1.5% on average. Its competing phases and elements may have used any of our builds. Put on one zero, their energies agreed within 0.13 meV per atom in nine of ten, but about one magnetic run in fifty ended in another state."}, "notes": ["A learned potential took the relaxation's first steps, and DFT finished it. No distortion of lower symmetry was looked for, except any that an order of spins or orbitals brings, so the crystal may be unstable against one.", "The hull is built from a list of measured and predicted phases of these elements, in the same method. Most of those were relaxed by a learned potential and then loosely by DFT, which in a few left the potential's cell as it was.", "In our tests the cohesive energies of 22 transition metals missed by 0.4 eV per atom on average, and a compound carries its elements' errors in proportion.", "The states at the Fermi level are averaged over about 0.1 eV.", "A label such as La1 counts that element's sites, in the structure's order.", "The formation energy is relative to double hcp La, ferromagnetic fcc Ni and α-Ga.", "Our list of phases has no other structure of this formula, so none was compared."], "structure": {"cell": {"a": 8.996, "b": 6.893, "c": 9.389, "beta": 115.75}, "sites": [["La", "4i", 0.1109, 0, 0.3025], ["La", "4i", 0.2802, 0, 0.6725], ["La", "4i", 0.3232, 0, 0.0872], ["Ni", "4g", 0, 0.1899, 0], ["Ga", "4h", 0, 0.3174, 0.5]], "relaxed_in": "r²SCAN", "before_relaxation": {"source": "a calculated one from the Alexandria database", "space_group": "C2/m", "cell": {"a": 9.056, "b": 6.89, "c": 9.437, "beta": 116.26}, "sites": [["La", "4i", 0.1103, 0, 0.3033], ["La", "4i", 0.2829, 0, 0.6748], ["La", "4i", 0.3199, 0, 0.0857], ["Ni", "4g", 0, 0.1968, 0], ["Ga", "4h", 0, 0.3151, 0.5]]}}, "values": {"formation_energy_eV_per_atom": -0.383, "energy_above_hull_meV_per_atom": 28, "cohesive_energy_eV_per_atom": 4.24, "band_gap_eV": 0.0, "states_at_fermi_level_per_eV_per_atom": 0.89, "unenhanced_sommerfeld_coefficient_mJ_per_K2_per_mol_of_atoms": 2.11, "density_g_per_cm3": 6.9, "volume_Å3_per_atom": 26.22, "magnetic_order": "none", "dimensions_of_bonding": 3, "is_polar": false, "nearest_neighbours_Å": {"Ga–Ga": 2.52, "Ni–Ni": 2.62, "La–Ni": 2.88, "La–La": 3.13}, "neighbours": {"La1": "2 Ni at 2.88 Å, 6 La at 3.13 to 4.03 Å and 4 Ga (2 at 3.29 and 2 at 3.41 Å)", "La2": "6 La at 3.13 to 3.74 Å, 4 Ga (2 at 3.20 and 2 at 3.30 Å) and 2 Ni at 3.56 Å", "La3": "4 Ni (2 at 2.96 and 2 at 2.98 Å), 6 La (2 at 3.29 to 3.33 and 4 at 3.74 to 4.03 Å) and 2 Ga at 3.71 Å", "Ni": "1 Ni at 2.62 Å and 8 La (6 at 2.88 to 2.98 and 2 at 3.56 Å)", "Ga": "1 Ga at 2.52 Å and 10 La at 3.20 to 3.71 Å"}, "lowest_mixture_of_other_formulas": [{"formula": "La12Ni6Ga", "space_group": "Im-3", "share_of_atoms": 0.49, "formation_energy_eV_per_atom": -0.27, "structure_is_from": "Alexandria"}, {"formula": "La5Ga3", "space_group": "P4/ncc", "share_of_atoms": 0.284, "formation_energy_eV_per_atom": -0.557, "structure_is_from": "the Materials Project"}, {"formula": "La5Ni2Ga3", "space_group": "Cmcm", "share_of_atoms": 0.226, "formation_energy_eV_per_atom": -0.533, "structure_is_by_analogy": true}], "energy_above_that_mixture_meV_per_atom": 28}, "notes_on_the_results": {"notes": ["The relaxed crystal is itself among the listed phases, one from Alexandria.", "No lower state came from starting with parallel or opposed spins."]}, "run_times": {"relaxation_and_ground_state": ["The learned potential PET-OMat, first guess at the structure, which DFT may not use (10 atoms): 8 s on 4 vCPUs (AMD EPYC).", "r²SCAN single point, 4 runs (10 atoms): from 15 s (147 k-points, light settings) to 27 s (48 k-points, spin-polarised) on 4 vCPUs (AMD EPYC), summing to 79 s.", "r²SCAN single point, 18 runs: from 10 s (10 atoms, 147 k-points, spin-polarised, light settings) to 39 s (20 atoms, 80 k-points, spin-polarised, light settings) on 16 vCPUs (AMD EPYC), summing to 5.0 min.", "r²SCAN relaxation (10 atoms, 180 k-points, 8 steps): 26 s on 16 vCPUs (AMD EPYC).", "r²SCAN single point with band energies (10 atoms, 180 k-points, bands at 264 k-points): 32 s on 16 vCPUs (AMD EPYC).", "Together these used 1.7 vCPU-hours."]}}